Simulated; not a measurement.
{"formula": "PuMnGe", "space_group": "P6_3/mmc", "property": "plasma frequency and Fermi velocity", "method": {"name": "r²SCAN", "program": "The DFT code and BoltzTraP2 26.3.1", "known_error": "In our tests on 28 metals, its plasma frequencies missed the measured ones by 13% in the median and were mostly too high, most of all in the magnets Fe and FeSn, at 1.7 and 2.6 times the measured."}, "notes": ["BoltzTraP2 interpolated the bands from 935 irreducible k-points. The sums over the Fermi surface are at 300 K, without spin–orbit coupling. The plasma frequency is Drude's, unscreened. All electrons are taken to have one mean free path λ, which isn't calculated. Correlations that make electrons heavier are left out.", "In reality an actinide's 5f bands are much changed by spin–orbit coupling and by correlation, which are left out, so these figures are only a rough guide wherever those bands reach the Fermi level.", "These are the figures of the magnetic order that is given, and can change much with that order.", "The remaining notes are on the crystal's structure and ground state.", "A partly filled 5f shell has several states in r²SCAN, and a calculation can end in one that is up to 0.1 eV per atom above the lowest, with another gap and another ranking of the magnetic orders. In our tests, r²SCAN's volumes for metals with moments on plutonium ran from 6% too small to 10% too large.", "The ground state's moments on plutonium are the spins alone, without the orbital moments that spin–orbit coupling brings. The real moments on plutonium, and their order, may be quite different, and in many such metals they vanish.", "DFT can miss strong correlation in the 5f bands of plutonium, so the real states at the Fermi level may be quite different.", "r²SCAN can give a metal moments that are too large, or that the real one lacks, and can choose the wrong order.", "r²SCAN's large moments on Mn made several metals' volumes over 5% too large in our tests."], "caution": "The crystal's structure or ground state is in some doubt; see the notes after the results.", "structure": {"cell": {"a": 4.534, "c": 6.575}, "sites": [["Pu", "2a", 0, 0, 0], ["Mn", "2c", "1/3", "2/3", 0.25], ["Ge", "2d", "1/3", "2/3", 0.75]], "relaxed_in": "r²SCAN", "starting_structure": "a calculated one from the Alexandria database"}, "values": {"plasma_frequency_eV": 2.77, "rms_fermi_velocity_1e5_m_per_s": 1.82, "resistivity_times_mean_free_path_1e-16_ohm_m2": 22.4, "lowest_plasma_frequency_eV": 1.71, "highest_plasma_frequency_eV": 4.15, "resistivity_times_mean_free_path_along_best_axis_1e-16_ohm_m2": 11.7, "resistivity_times_mean_free_path_along_worst_axis_1e-16_ohm_m2": 41.6, "spin_polarisation_of_current_percent": -89}, "ground_state": {"method": "r²SCAN", "program": "dft", "energy_above_hull_meV_per_atom": 0, "magnetic_order": "ferrimagnetic", "kind_of_order_is_decided_in_this_method": false}, "notes_on_the_results": {"notes": ["The plasma frequency is 1.71 eV in the ab plane and 4.15 along c, with a root mean square of 2.77.", "The resistivity times λ is 41.6 × 10⁻¹⁶ Ω m² in the ab plane and 11.7 along c, with a harmonic mean of 22.4.", "The mean plasma frequency is 0.64 eV for the majority spin and 2.70 eV for the minority spin, which add in squares. In these sums the two spins have 1.51 and 0.23 states per eV and atom, with root-mean-square velocities of 0.45 and 4.84 × 10⁵ m/s. With one relaxation time, the current's spin polarisation is 89%, in favour of the minority spin.", "The remaining notes are on the crystal's structure and ground state.", "Spin–orbit coupling takes the ground state's density of states at the Fermi level from 1.37 to 0.57 per eV per atom. So large a change may come from a sharp peak, and is then unreliable.", "Its orders lie further apart than couplings of spins could put them, mostly by their fillings of the 5f orbitals, so the order is in doubt."]}, "run_times": {"this_property": ["r²SCAN single point with band energies (6 atoms, 968 k-points, bands at 56 k-points, spin-polarised): 90 s on 4 vCPUs (Intel Xeon).", "r²SCAN single point with band energies, 7 runs (6 atoms, 968 k-points, spin-polarised): from 29 s (bands at 162 k-points) to 49 s (bands at 320 k-points) on 16 vCPUs, summing to 4.5 min.", "BoltzTraP2, band interpolation and Boltzmann transport, 4 runs (6 atoms): from 9 s (11 bands, 56 irreducible k-points) to 16 s (12 bands, 935 irreducible k-points) on 4 vCPUs (Intel Xeon), summing to 44 s.", "Together these used 81 vCPU-minutes."]}}